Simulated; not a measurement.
{"formula": "Na2Sr3US6", "space_group": "C2/m", "property": "effective masses", "method": {"name": "r²SCAN+rVV10 without spin–orbit coupling or phonons, as the bare bands' conductivity masses, averaged over each edge's carriers at 300 K", "program": "The DFT code and BoltzTraP2 26.3.1"}, "notes": ["A carrier's mass is the harmonic mean over directions.", "The distance to the next band is the least at one k-point, among the states within 0.1 eV of the edge.", "The masses are averaged over magnetic domains.", "The moments are held in their order, which a real crystal may have lost at 300 K. Another order, even of nearly the same energy, can halve or double a heavy mass.", "Values are capped at 50 mₑ. A heavier mass is only rough, and the interpolation's noise can make it far too light.", "In reality an actinide's 5f bands are much changed by spin–orbit coupling and by correlation, which are left out, so the figures for any edge that is made of them are only a rough guide.", "The remaining notes are on the crystal's structure and ground state.", "A partly filled 5f shell has several states in r²SCAN, and a calculation can end in one that is up to 0.1 eV per atom above the lowest, with another gap and another ranking of the magnetic orders.", "The ground state's moments on uranium are the spins alone, without the orbital moments that spin–orbit coupling brings. The real moments on uranium, and their order, may be quite different, or they may vanish.", "r²SCAN puts the filled 5f levels of uranium too high and the empty ones too low, so the real gap may be much wider than r²SCAN's.", "r²SCAN+rVV10 can choose the wrong magnetic order, or give one to a crystal that really has none."], "caution": "Some of these results are doubtful; see the notes after them.", "structure": {"cell": {"a": 7.182, "b": 12.431, "c": 7.118, "beta": 109.43}, "sites": [["Na", "4g", 0, 0.1657, 0], ["Sr", "2c", 0, 0, 0.5], ["Sr", "4h", 0, 0.3275, 0.5], ["U", "2b", 0, 0.5, 0], ["S", "4i", 0.2683, 0, 0.2363], ["S", "8j", 0.2367, 0.3428, 0.2368]], "relaxed_in": "r²SCAN+rVV10", "starting_structure": "a calculated one from the Alexandria database"}, "values": {"electron_mass_mₑ": 9.9, "electron_masses_by_direction_mₑ": {"at 19° from the normal to the ab plane": 6.1, "at 19° from a": 10, "along b": 24}, "electron_density_of_states_mass_mₑ": 9.2, "effective_density_of_conduction_states_at_300_K_per_cm3": 7e+20, "distance_to_the_next_conduction_band_of_its_spin_eV": 0.02, "hole_mass_mₑ": 16, "hole_masses_by_direction_mₑ": {"along [101]": 6.1, "along b": "over 50", "along [10−1]": "over 50"}, "hole_density_of_states_mass_mₑ": 9.6, "effective_density_of_valence_states_at_300_K_per_cm3": 7.5e+20, "distance_to_the_next_valence_band_of_its_spin_eV": 0.04}, "ground_state": {"method": "r²SCAN+rVV10", "program": "dft", "energy_above_hull_meV_per_atom": 31, "magnetic_order": "antiferromagnetic"}, "notes_on_the_results": {"notes": ["Holes: 6.12 mₑ along [101], 56 along b and 170 along [10−1], with a harmonic mean of 16.0. Their density-of-states mass, with all bands and valleys, is 9.64 mₑ. At the edge's own wavevector, the next band of its spin lies 0.11 eV lower. Among the states within 0.1 eV of the edge, that vertical distance falls to about 0.04 eV.", "The gap of these bands, 0.94 eV, is well under HSE06's, 2.83, so their edges may be other states than the real ones, or have other shapes.", "The magnetic cell is twice as large as the crystal's primitive cell. That folds the bands, so the next band can be the same one, brought from another wavevector."], "on_the_method": {"known_error": "We have no test on magnets or on bands as narrow as its electrons' and holes', whose masses depend strongly on the functional, and whose real carriers often hop as small polarons."}}, "run_times": {"this_property": ["r²SCAN+rVV10 single point with band energies, 4 runs (24 atoms, 72 k-points, spin-polarised): from 70 s (bands at 51 k-points) to 3.0 min (bands at 295 k-points) on 16 vCPUs (Intel Xeon), summing to 9.4 min.", "BoltzTraP2, band interpolation and Boltzmann transport (24 atoms, 10 bands, 306 irreducible k-points): 5 s on 4 vCPUs (AMD EPYC).", "Together these used 2.5 vCPU-hours."]}}